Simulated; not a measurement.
{"formula": "Ba7SrTi8O24", "space_group": "I4mm", "property": "spontaneous polarisation and its reversal", "method": {"name": "r²SCAN, by the Berry phase along a path from a relaxed non-polar structure, at 0 K", "program": "The DFT code, with our own scripts for that structure, the path, the branch and the barrier", "known_error": "In our tests on 22 ferroelectric phases, the polarisation at 0 K was typically 28% from the one measured at finite temperature and usually too high, by half or more in all five with barriers under 5 meV per atom. At worst it was 6.6 times the measured one in SrBi₂Ta₂O₉ and 3.5 times in Sn₂P₂S₆, or 1.9 and 2.3 times other published values, which we took up only after seeing those misses. No measurement tests the barrier or the field."}, "notes": ["The polarisation is the change from the reference, a non-polar structure halfway to the reversed crystal, on the one branch that the Berry phase follows over 6 points of a path from there to the crystal, which are interpolated and not relaxed. It is the charge that this route carries, and one that moves other atoms, or turns whole molecules, can give another size or the opposite sign.", "The reference was relaxed with its symmetry held, and is given with its own axes, origin and order of sites.", "The shifts of the crystal's sites run from the reference to the crystal, and are measured from the mean of the O atoms.", "The reference is the top of the path. Another route could be easier.", "The ideal field comes from the path's steepest slope of the energy against the polarisation, with the whole crystal turning over at once. Real crystals switch at far lower fields, by moving the walls between domains, if they don't break down first.", "The remaining notes are on the crystal's structure and ground state.", "The gap in r²SCAN is typically 20 to 30% too narrow, by our tests."], "caution": "Some of these results are doubtful; see the notes after them.", "values": {"spontaneous_polarisation_μC_per_cm2": 38.8, "switching_barrier_upper_bound_meV_per_atom": 5.3, "polar_well_depth_upper_bound_meV_per_atom": 5.3, "ideal_switching_field_upper_bound_MV_per_cm": 2.7, "its_components_along_the_axes_μC_per_cm2": {"c": 38.8}, "quanta_between_branches_μC_per_cm2": {"c": 51.0}, "shifts_along_the_polarisation_Å": {"Ba1": 0.11, "Ba2": 0.1, "Ba3": 0.11, "Ba4": 0.11, "Ba5": 0.11, "Sr": 0.17, "Ti1": 0.18, "Ti2": 0.18, "O1": -0.03, "O2": -0.05, "O3": 0.01, "O4": 0.01, "O5": 0.03, "O6": 0.02}, "reference_band_gap_eV": 2.18, "reference_energy_above_the_crystal_meV_per_atom": 5.3, "reference_structure": {"space_group": "I4/mmm", "cell": {"a": 7.967, "c": 15.935}, "sites": [["Ba", "2a", 0, 0, 0], ["Ba", "4c", 0, 0.5, 0], ["Ba", "4d", 0, 0.5, 0.25], ["Ba", "4e", 0, 0, 0.2492], ["Sr", "2b", 0, 0, 0.5], ["Ti", "16m", 0.2486, 0.2486, 0.3756], ["O", "8f", 0.25, 0.25, 0.25], ["O", "8h", 0.2533, 0.2533, 0], ["O", "16n", 0, 0.2469, 0.3762], ["O", "16n", 0, 0.2512, 0.1242]]}}, "structure": {"cell": {"a": 7.928, "c": 16.353}, "sites": [["Ba", "2a", 0, 0, 0], ["Ba", "2a", 0, 0, 0.2486], ["Ba", "2a", 0, 0, 0.4981], ["Ba", "4b", 0, 0.5, 0.2488], ["Ba", "4b", 0, 0.5, 0.499], ["Sr", "2a", 0, 0, 0.7528], ["Ti", "8c", 0.2482, 0.2482, 0.6292], ["Ti", "8c", 0.2489, 0.2489, 0.8774], ["O", "8c", 0.2455, 0.2455, 0.7406], ["O", "8c", 0.2494, 0.2494, 0.9894], ["O", "8d", 0.2466, 0, 0.8671], ["O", "8d", 0.2481, 0, 0.6189], ["O", "8d", 0.251, 0, 0.1201], ["O", "8d", 0.2511, 0, 0.3679]], "relaxed_in": "r²SCAN", "starting_structure": "an ordered model of a disordered alloy, made by putting other elements into a structure from the Materials Project or the Crystallography Open Database and relaxing it with the learned potential PET-OMat"}, "ground_state": {"method": "r²SCAN", "program": "dft", "energy_above_hull_meV_per_atom": 4, "magnetic_order": "none"}, "notes_on_the_results": {"notes": ["The path has a gap at every point that was calculated.", "The search went on to far references, which take a large shear, or a shift of over 1.2 Å for some atom or 0.56 Å as a root mean square. Their paths' values are printed only for comparison, since a real crystal may well not switch by so long a route.", "A far one, in space group Immm, lies 248 meV per atom above the crystal. Its unrelaxed path's barrier is 248 meV per atom, and it carries 38.8 μC/cm²."]}, "run_times": {"this_property": ["r²SCAN relaxation, 2 runs (40 atoms, 16 k-points): 12 s (7 steps) and 20 s (8 steps) on 16 vCPUs (AMD EPYC).", "r²SCAN single point, 2 runs (40 atoms, 75 k-points): 10 to 17 s each on 16 vCPUs (AMD EPYC).", "r²SCAN single point with band energies, 6 runs (40 atoms, 16 k-points): from 8 s (bands at 14 k-points) to 15 s (bands at 35 k-points) on 16 vCPUs (AMD EPYC), summing to 70 s.", "r²SCAN single point with band energies, 2 runs (40 atoms, 16 k-points, bands at 6 k-points): 14 to 16 s each on 4 vCPUs (AMD EPYC).", "r²SCAN single point with Berry-phase polarisation, 15 runs (40 atoms, 4×4×4 k-mesh): 62 s to 2.3 min each on 16 vCPUs (AMD EPYC), summing to 23 min.", "Together these used 6.7 vCPU-hours."]}}